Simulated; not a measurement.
{"formula": "SrTaO3", "space_group": "P4/mbm", "property": "electric field gradients and quadrupole couplings", "method": {"name": "r²SCAN", "program": "dft", "known_error": "In our tests on 74 crystals, 83 quadrupole couplings of various elements lay typically 10% from the measured ones, and within 25% four times in five, though small ones can be far off."}, "notes": ["The gradients are for atoms at rest. Vzz is the tensor's principal value of largest size. A coupling is the size of eQVzz/h, for the isotope's tabulated quadrupole moment Q (Stone, IAEA, INDC(NDS)-0833, 2021). A site's number counts its element's sites in the structure's order.", "Spin–orbit coupling is left out, which can move the gradients at and beside Ta. In our tests it moved some heavy elements' by next to nothing, and Bi's in Bi₂Se₃ by over half."], "caution": "Some of these results are doubtful; see the notes after them.", "values": {"sites": {"Sr": {"Vzz_1e21_V_per_m2": 3.65, "asymmetry": 0.17, "isotope": "87Sr", "quadrupole_coupling_size_MHz": 26.9, "highest_NQR_line_MHz": 4.47}, "Ta": {"Vzz_1e21_V_per_m2": null}, "O1": {"Vzz_1e21_V_per_m2": 0.36, "asymmetry": 0.0, "Vzz_axis": "along c (towards a neighbouring Ta)", "isotope": "17O", "quadrupole_coupling_size_MHz": 0.222, "highest_NQR_line_MHz": 0.067}, "O2": {"Vzz_1e21_V_per_m2": 0.38, "asymmetry": 0.29, "Vzz_axis": "at right angles to c (towards a neighbouring Ta)", "isotope": "17O", "quadrupole_coupling_size_MHz": 0.234, "highest_NQR_line_MHz": 0.069}}}, "structure": {"cell": {"a": 5.68, "c": 4.047}, "sites": [["Sr", "2c", 0, 0.5, 0.5], ["Ta", "2a", 0, 0, 0], ["O", "2b", 0, 0, 0.5], ["O", "4g", 0.2252, 0.7252, 0]], "relaxed_in": "r²SCAN", "starting_structure": "a calculated one from the Alexandria database"}, "ground_state": {"method": "r²SCAN", "program": "dft", "energy_above_hull_meV_per_atom": 72, "magnetic_order": "none"}, "notes_on_the_results": {"notes": ["In 10²¹ V/m², Vzz comes out as +0.94 (asymmetry 0.00) at Ta. That isn't given as a value, since it changes much with the k-points.", "At O2, a coarser mesh of k-points changes the gradient by 7%.", "By Löwdin's projections, O1's p orbital along the axis of Vzz holds 1.63 electrons, and the two across it 1.67 each on average; O2's p orbital along the axis of Vzz holds 1.63 electrons, and the two across it 1.67 each on average. These counts move charge from anions to cations, so they compare only between sites with like neighbours, and to about 0.03 electron. In our tests an imbalance of under 0.2 electron followed the gradient poorly.", "At Sr, a coarser mesh of k-points may change the gradient by up to a quarter, or by 0.04 × 10²¹ V/m² where it is small."]}, "run_times": {"this_property": ["r²SCAN single point with electric field gradients (10 atoms, 2,800 k-points): 12 s on 16 vCPUs (AMD EPYC).", "r²SCAN single point with electric field gradients (10 atoms, 1,408 k-points): 19 s on 4 vCPUs (AMD EPYC).", "r²SCAN single point (10 atoms, 648 k-points): 17 s on 4 vCPUs (AMD EPYC).", "Together these used 5.6 vCPU-minutes."]}}